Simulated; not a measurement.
{"formula": "Sr2YAg5S6", "space_group": "C2/m", "property": "point defect", "of": {"defect": "Sr on Ag's site", "site": ["Ag", "2a", 0, 0, 0]}, "method": {"name": "r²SCAN supercell at one k-point, searched from several starting structures in PBEsol, corrected for its size, and set against HSE06's band edges", "program": "VASP 6.6.1, with our DFT code for the band edges and the permittivity, and pydefect 0.10.1 for the correction"}, "notes": ["This Sr has its usual valence at a charge of +1, so at −1 the last electrons may be trapped on the host's atoms beside it. Only the nearest neighbours are listed, so longer bonds may be left out.", "The remaining notes are on the crystal's structure and ground state.", "r²SCAN puts Cu's and Ag's filled d levels too high, so such a compound's gap is typically 0.6 to 1.1 eV too narrow, and can close."], "caution": "Some of these results are doubtful; see the notes after them.", "values": {"host_band_gap_eV": 2.29, "stable_charges": [1, -1], "further_charges_may_be_stable": true, "transition_levels": [{"charges": "+1/-1", "above_valence_band_eV": 2.15, "below_conduction_band_eV": 0.14}], "formation_energy_with_fermi_level_at_valence_band_top_eV": {"+1": 0.14, "-1": 4.45}, "formation_energy_with_fermi_level_in_mid_gap_eV": 1.29, "growth_for_these_energies": {"favours_the_defect": "most", "chemical_potentials_from_elements_at_0_K_eV": {"Sr": -4.53, "Ag": 0.0}, "in_equilibrium_with": ["elemental Ag", "solid SrS from the Materials Project", "solid SrY₂S₄ from the Materials Project"]}, "opposite_growth": {"chemical_potentials_from_elements_at_0_K_eV": {"Sr": -4.93, "Ag": -0.17}, "in_equilibrium_with": ["solid Ag₂S from the Materials Project", "solid SrY₂S₄ from the Materials Project", "solid AgS₂ (structure by analogy)"], "adds_to_formation_energy_eV": 0.23}}, "structure": {"cell": {"a": 13.724, "b": 4.048, "c": 11.226, "beta": 96.6}, "sites": [["Ag", "2a", 0, 0, 0], ["Ag", "4i", 0.0122, 0, 0.2509], ["Ag", "4i", 0.3479, 0, 0.0415], ["Sr", "4i", 0.2568, 0, 0.6953], ["Y", "2d", 0, 0.5, 0.5], ["S", "4i", 0.1289, 0, 0.4504], ["S", "4i", 0.1579, 0, 0.1135], ["S", "4i", 0.3998, 0, 0.271]], "relaxed_in": "r²SCAN", "starting_structure": "a calculated one, made by putting other elements into a structure from the Materials Project or the Crystallography Open Database and relaxing it with the learned potential PET-OMat"}, "ground_state": {"method": "r²SCAN", "program": "our DFT code", "energy_above_hull_meV_per_atom": 0, "magnetic_order": "none"}, "notes_on_the_results": {"notes": ["Charges from +1 to −1 were calculated, in a supercell of 70 atoms whose images lie 11.2 Å apart. There, at one mean-value k-point, away from Γ, VASP relaxed 13 defect structures with PBEsol, and then, with r²SCAN, the best at each charge that the defect held. A relaxation stops, often at its first step in the second functional, once it is predicted to gain under 4 meV more in the first or 8 meV in the second, and that gain is counted. One that runs out of steps may have up to 50 meV left. The size correction (after Kumagai and Oba) uses a static permittivity of 13.9 to 15.1 by axis. Of three sites it is on the one that is lowest at a charge of +1, by 0.02 and 0.37 eV in PBEsol. Its other charges were started only there, and on another site its levels may differ.", "Aligned by the mean electrostatic potential, HSE06's valence-band top lies 0.48 eV below r²SCAN's, and its conduction-band bottom 0.14 eV above r²SCAN's, whose gap is 1.67 eV with the supercell's settings. Unless it is said below, a deep level stays put while those edges move, so its depth changes by that edge's shift.", "The level (+1/−1) is where those two charges cross, but the charge 0 may be stable between them, since the search for a trapped electron found only one that has at most a quarter of its orbital on any one atom, and whose depth this method can't give. The charge of −1 may not be stable at all, since the state at a charge of 0 may lie lower.", "At a charge of +1, it has 6 S at 2.93 to 3.37 Å and 7 Ag at 3.35 to 3.54 Å, where Ag had 2 S at 2.38 Å and 4 Ag at 2.80 to 2.98 Å, and lies 1.9 Å off the site, and 3 Ag atoms have moved 1.2 to 1.4 Å away from the defect's site. At a charge of −1, it has 6 S at 2.96 to 3.36 Å and 5 Ag at 3.17 to 3.34 Å, where Ag had 2 S at 2.38 Å and 4 Ag at 2.80 to 2.98 Å, and lies 1.8 Å off the site, and 2 Ag atoms have moved 1.3 to 1.4 Å off their sites.", "At a charge of −1 at least one starting structure didn't settle, or rearranged the whole cell, and is left out.", "These further numbers aren't settled. A state at a charge of 0 isn't counted, since a carrier might trap itself more deeply. If it is counted, then by r²SCAN's own states, at +1, 0 and −1, (+1/−1) lies 0.14 eV below the conduction-band bottom, and (+1/0) lies 0.08 eV inside the conduction band. A carrier in a wide orbital is counted from its band edge there, and moves with it from r²SCAN to HSE06. The energy of an electron in a wide orbital depends on the cell. At its one k-point, the perfect crystal's lowest empty level lies 0.38 eV above the conduction-band bottom. At a charge of 0 the search for a trapped electron found one that is bound by 0.22 eV, but only 19% of it lies on its leading atom. The distortion that traps the electron costs 0.39 eV, so that its light would peak at 1.67 eV.", "The supercell's shape and volume were held, and the strain around this Sr reaches its images, so the formation energies may be too high or too low."], "on_the_method": {"known_error": "This sort of defect wasn't checked systematically, but donors' levels deeper than 0.1 eV were 0.4 eV from measured ones on average, and anion vacancies' 0.6 eV; formation energies were 0.5 eV off for Schottky and Frenkel pairs, nearly all in halides, and a like calculation of neutral oxygen vacancies was 0.8 eV off."}}, "run_times": {"this_property": ["Our DFT code, r²SCAN single point (14 atoms, 36 k-points): 16 s on 4 vCPUs (Intel Xeon Platinum 8488C).", "Our DFT code, HSE06 single point with band energies (14 atoms, 36 k-points, bands at 2 k-points): 69 s on 16 vCPUs (AMD EPYC).", "Our DFT code, r²SCAN single point with band energies (14 atoms, 96 k-points, bands at 4 k-points): 42 s on 4 vCPUs (Intel Xeon).", "Our DFT code, r²SCAN DFPT Γ-point phonons, permittivity and Born charges with their ground state (14 atoms, 60 k-points, further k-points of its own for the field's response): 82 s on 16 vCPUs (AMD EPYC).", "pydefect, finite-size charge corrections, 16 runs: 2 to 3 s each on 4 vCPUs (AMD EPYC), summing to 34 s.", "Its runs, timed or not, include those on the perfect crystal, and any on an element, but not those behind its hull of competing phases."]}}